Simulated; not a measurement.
{"formula": "VAl", "space_group": "Pmma", "property": "magnetic ground state among collinear orders", "method": {"name": "r²SCAN", "program": "dft", "known_error": "On metals of V to Ni other than oxides and halides in our tests, it told rightly whether a magnet has a net moment or is an antiferromagnet in 82 of 96, made strong magnets' net moments 14% too large on average, and gave moments to 13 of 22 that have no magnetic order. Its competing phases and elements may have used any of our builds. Put on one zero, their energies agreed within 0.13 meV per atom in nine of ten, but about one magnetic run in fifty ended in another state."}, "notes": ["The moments are spins alone, and a site's is that within a sphere whose radius is about 0.4 of its atom's shortest bond.", "Plain r²SCAN's moments in the antiferromagnetic metals that we tested were about right where the measured ones are large, but 1 to 2 μB too high where those are about 2 μB or less. Plain r²SCAN also gives moments, small or large, to many metals that have no magnetic order."], "caution": "Some of these results are doubtful; see the notes after them.", "structure": {"cell": {"a": 4.418, "b": 2.686, "c": 4.835}, "sites": [["V", "2e", 0.25, 0, 0.1403], ["Al", "2f", 0.25, 0.5, 0.6522]], "relaxed_in": "r²SCAN", "starting_structure": "a calculated one from the Open Quantum Materials Database"}, "values": {"magnetic_order": "antiferromagnetic", "kind_of_order_is_decided_in_this_method": true, "net_moment_μB_per_formula_unit": 0.0, "site_moments_μB": {"V": [1.07, -1.07]}, "list_of_orders": [{"order": "spins opposed in all of the V–V pairs at 2.56 Å, none at 2.67 Å and none at 4.14 Å (0.7 μB on V)", "energy_meV_per_magnetic_atom": -8.5}, {"order": "the ground state's order (spins opposed in all of the V–V pairs at 2.56 Å, all at 2.67 Å and none at 4.14 Å)", "energy_meV_per_magnetic_atom": -5.7}, {"order": "parallel spins (0.3 μB on V)", "energy_meV_per_magnetic_atom": 0}, {"order": "spins opposed in none of the V–V pairs at 2.56 Å, none at 2.67 Å and all at 4.14 Å (0.3 μB on V)", "energy_meV_per_magnetic_atom": 4.5}]}, "ground_state": {"method": "r²SCAN", "program": "dft", "energy_above_hull_meV_per_atom": 79}, "notes_on_the_results": {"notes": ["By their coarse meshes of k-points, the list's energies can be several meV off.", "The crystal lies 79 meV per atom above another structure of this formula, one from OQMD in space group P2_1/m.", "Spins are opposed in all of the V–V pairs at 2.59 Å and in all at 2.69 Å.", "This is the lowest state found from 14 collinear starts. The list's distances and energies, per V, are from rougher runs with fewer k-points, on the structure relaxed from parallel spins. With the two compared states relaxed and with the full k-points, this state lies 13.4 meV per V below parallel spins. The order that is lowest in the list ends 1.9 meV per V above this one. The list leaves out further states, from +6.4 up."]}}